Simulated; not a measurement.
{"formula": "Ca2PdInO6", "space_group": "P2_1/c", "property": "electric field gradients and quadrupole couplings", "method": {"name": "r²SCAN", "program": "dft", "known_error": "In our tests on 74 crystals, none a known magnet or with a U, 83 quadrupole couplings lay typically 10% from the measured ones, but small ones can be far off, and in four salts with nearly degenerate d orbitals Fe's Mössbauer splittings were mostly 1.6 to 3 times too large."}, "notes": ["The gradients are for atoms at rest. Vzz is the tensor's principal value of largest size. A coupling is the size of eQVzz/h, for the isotope's tabulated quadrupole moment Q (Stone, IAEA, INDC(NDS)-0833, 2021). A site's number counts its element's sites in the structure's order.", "Spin–orbit coupling is left out, which can move the gradients at and beside In. In our tests it moved some heavy elements' by next to nothing, and Bi's in Bi₂Se₃ by over half.", "The gradients are those of the magnetic state, whose order, uneven filling of the orbitals or slight distortion can give a site a gradient or an asymmetry that the structure's symmetry forbids. Where it makes a site's atoms differ, the largest is given. An NQR line leaves out the hyperfine field of that order, which would split it.", "The remaining notes are on the crystal's structure and ground state.", "Without a U, r²SCAN can turn an insulating oxide or halide with moments into a metal.", "r²SCAN can give a metal moments that are too large, or that the real one lacks, and can choose the wrong order."], "caution": "Some of these results are doubtful; see the notes after them.", "structure": {"cell": {"a": 5.478, "b": 5.696, "c": 9.503, "beta": 124.74}, "sites": [["Ca", "4e", 0.2332, 0.0626, 0.7501], ["Pd", "2a", 0, 0, 0], ["In", "2d", 0.5, 0, 0.5], ["O", "4e", 0.1225, 0.2101, 0.4399], ["O", "4e", 0.2386, 0.6897, 0.4443], ["O", "4e", 0.3505, 0.0409, 0.2396]], "relaxed_in": "r²SCAN", "starting_structure": "a calculated one from the Alexandria database"}, "values": {"sites": {"Ca": {"Vzz_1e21_V_per_m2": -2.63, "asymmetry": 0.5, "isotope": "43Ca", "quadrupole_coupling_size_MHz": 2.59, "highest_NQR_line_MHz": 0.541}, "Pd": {"Vzz_1e21_V_per_m2": null}, "In": {"Vzz_1e21_V_per_m2": -3.03, "asymmetry": 0.53, "Vzz_axis": "at 24° to its shortest bond (to O)", "isotope": "115In", "quadrupole_coupling_size_MHz": 56.5, "highest_NQR_line_MHz": 9.21}, "O1": {"Vzz_1e21_V_per_m2": 11.9, "asymmetry": 0.21, "isotope": "17O", "quadrupole_coupling_size_MHz": 7.38, "highest_NQR_line_MHz": 2.2}, "O2": {"Vzz_1e21_V_per_m2": 12.3, "asymmetry": 0.15, "isotope": "17O", "quadrupole_coupling_size_MHz": 7.59, "highest_NQR_line_MHz": 2.27}, "O3": {"Vzz_1e21_V_per_m2": 12.7, "asymmetry": 0.21, "isotope": "17O", "quadrupole_coupling_size_MHz": 7.89, "highest_NQR_line_MHz": 2.35}}}, "ground_state": {"method": "r²SCAN", "program": "dft", "energy_above_hull_meV_per_atom": 85, "magnetic_order": "ferromagnetic"}, "notes_on_the_results": {"notes": ["In 10²¹ V/m², Vzz comes out as +4.54 (asymmetry 0.57) at Pd. That isn't given as a value, since it's what is left of large parts that cancel, on which our codes have disagreed.", "By Löwdin's projections, In's p orbital along the axis of Vzz holds 0.44 electrons, and the two across it 0.42 each on average. These counts move charge from anions to cations, so they compare only between sites with like neighbours, and to about 0.03 electron. In our tests an imbalance of under 0.2 electron followed the gradient poorly.", "At Ca, O1, O2 and O3, a coarser mesh of k-points may change the gradient by up to a quarter, or by 0.04 × 10²¹ V/m² where it is small."]}, "run_times": {"this_property": ["r²SCAN single point with electric field gradients, 2 runs (20 atoms, spin-polarised): 53 s (378 k-points) and 99 s (768 k-points) on 16 vCPUs (AMD EPYC).", "r²SCAN single point (20 atoms, 420 k-points, spin-polarised): 78 s on 16 vCPUs (AMD EPYC).", "Together these used 61 vCPU-minutes."]}}